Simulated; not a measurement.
{"material": "Mo(110) on PtSi(111) (MnP structure)", "family": "metal films on ceramics with which they would react", "design": {"metal": "Mo(110)", "substrate": "PtSi(111)"}, "interface": "Mo(110) on PtSi(111) (MnP structure)", "metal_structure": "bcc", "model": "A clean film on a clean face, at 0 K. It is strained to a common cell with at least six of its atoms to a layer, and never to a smaller one or a multiple of that, even where the two lattices match, so it usually meets the face at many different sites. The work of adhesion is the work to part them, or twice the metal's surface energy if that is less. The contact angle follows from it by the Young–Dupré equation.", "method": "r²SCAN+rVV10 with PAW at 450 eV, in the DFT code. The learned potential PET-MAD searched for the face's reconstruction and the film's placing, and DFT relaxed the lowest that it found, with the ceramic's lower half held and the film's outer layers rigid. There is no dipole correction. Each material's crystal and surface energy, and an insulator's band edges, were calculated once beforehand, and aren't among this design's timed runs.", "check_against_measurements": {"summary": "This method failed its check. On 45 pairs that would react, changes in the work of adhesion were 1.3 J/m² from those of liquid drops, mostly read at second hand, where 0.45 was allowed and predicting none gives 0.94. Under half of the large changes had the right sign. The drops' works were divided by 0.78, for temperature. A real drop lies on the products of its reaction, while this film lies on the unreacted crystal. The angle was not scored, and the height and any barrier are unchecked.", "properties": {}}, "known_limit": "The work to part is the strained film's, while the metal's surface energy is the unstrained one. The contact angle, the cap on the work of adhesion and any interface energy therefore mix the two, and may be biased where the strain changes the film's area by over 5%, as it does in this cell. The size of that bias wasn't calculated.", "work_of_adhesion_J_per_m2": 4.05, "work_to_part_J_per_m2": 4.05, "work_to_part_before_sides_relax_J_per_m2": 4.52, "work_to_part_by_PET_MAD_J_per_m2": 3.38, "given_back_as_sides_relax_J_per_m2": {"film": 0.2, "ceramic": 0.26}, "contact_angle_degrees": 78, "metal_surface_energy_J_per_m2": 3.37, "ceramic_surface_energy_mean_of_both_faces_J_per_m2": 1.62, "first_layer_above_highest_ceramic_atom_angstrom": 1.99, "first_layer_to_nearest_ceramic_atom": {"Mo–Pt": {"least_angstrom": 2.58, "mean_angstrom": 2.94, "film_atoms": 6, "film_atoms_near_the_least": 4, "near_means_within_angstrom": 0.35}, "Mo–Si": {"least_angstrom": 2.56, "mean_angstrom": 2.68, "film_atoms": 6, "film_atoms_near_the_least": 6, "near_means_within_angstrom": 0.35}}, "in_the_top_angstrom_of_a_cell_of_the_bare_face": "3 Pt and 3 Si", "area_angstrom2": 44.4, "film_principal_strains": [0.0659, -0.0074], "angle_as_laid_between_film_shortest_in_plane_bond_and_face_shortest_repeat_degrees": 51.6, "k_mesh": [4, 4, 1], "crystals": ["PtSi is indexed in Pnma, with a = 5.602 Å, b = 3.598 Å, c = 5.934 Å, as DFT relaxed it. It started from the Crystallography Open Database's entry 2106969, which PET-MAD relaxed first."], "structure_relaxed_by_PET_MAD": {"cell_angstrom": [[6.658, 0.0, 0.0], [-1.945, 6.662, 0.0], [0.0, 0.0, 28.932]], "elements": ["Pt", "Si", "Pt", "Si", "Si", "Pt", "Si", "Pt", "Pt", "Si", "Pt", "Si", "Si", "Pt", "Si", "Pt", "Pt", "Si", "Pt", "Si", "Si", "Pt", "Si", "Pt", "Pt", "Si", "Pt", "Si", "Si", "Pt", "Si", "Pt", "Mo", "Mo", "Mo", "Mo", "Mo", "Mo", "Mo", "Mo", "Mo", "Mo", "Mo", "Mo", "Mo", "Mo", "Mo", "Mo", "Mo", "Mo", "Mo", "Mo", "Mo", "Mo", "Mo", "Mo"], "positions_angstrom": [[-0.291, 6.49, 5.5], [4.056, 5.944, 5.728], [4.206, 0.935, 6.179], [5.86, 2.681, 6.113], [1.598, 2.088, 5.836], [3.238, 3.707, 6.345], [1.461, 5.281, 6.524], [-1.035, 4.694, 7.447], [-0.052, 0.835, 7.76], [4.127, 0.504, 8.471], [2.303, 2.1, 8.751], [3.786, 3.994, 8.802], [-0.197, 2.941, 8.902], [1.311, 4.856, 9.015], [-0.482, 6.468, 9.291], [3.64, 6.087, 10.049], [4.65, 2.144, 10.427], [2.184, 1.753, 11.173], [0.386, 3.377, 11.36], [1.863, 5.359, 11.569], [4.527, 4.279, 11.556], [-0.608, 6.114, 11.684], [6.091, 1.029, 12.064], [3.593, 0.744, 12.853], [2.747, 3.626, 12.973], [0.124, 3.021, 13.724], [5.191, 4.693, 14.088], [0.208, 6.294, 14.607], [2.597, 5.391, 14.723], [5.938, 0.72, 14.508], [4.207, 2.502, 14.811], [1.797, 1.974, 14.893], [2.822, 2.937, 17.037], [1.091, 0.548, 16.978], [0.995, 5.084, 16.736], [-0.619, 2.837, 16.665], [4.43, 0.642, 16.9], [4.288, 5.092, 16.78], [4.376, 2.873, 19.026], [2.74, 0.613, 19.037], [2.551, 5.099, 19.023], [0.995, 2.872, 18.991], [-0.606, 0.636, 18.989], [-0.754, 5.034, 19.003], [2.671, 2.855, 21.209], [1.1, 0.634, 21.209], [0.913, 5.076, 21.209], [-0.658, 2.855, 21.209], [4.429, 0.634, 21.209], [4.242, 5.076, 21.209], [4.336, 2.855, 23.432], [2.764, 0.634, 23.432], [2.578, 5.076, 23.432], [1.006, 2.855, 23.432], [-0.565, 0.634, 23.432], [-0.752, 5.076, 23.432]]}, "structure_relaxed_by_DFT": {"cell_angstrom": [[6.658, 0.0, 0.0], [-1.945, 6.662, 0.0], [0.0, 0.0, 28.932]], "elements": ["Pt", "Si", "Pt", "Si", "Si", "Pt", "Si", "Pt", "Pt", "Si", "Pt", "Si", "Si", "Pt", "Si", "Pt", "Pt", "Si", "Pt", "Si", "Si", "Pt", "Si", "Pt", "Pt", "Si", "Pt", "Si", "Si", "Pt", "Si", "Pt", "Mo", "Mo", "Mo", "Mo", "Mo", "Mo", "Mo", "Mo", "Mo", "Mo", "Mo", "Mo", "Mo", "Mo", "Mo", "Mo", "Mo", "Mo", "Mo", "Mo", "Mo", "Mo", "Mo", "Mo"], "positions_angstrom": [[-0.291, 6.49, 5.5], [4.056, 5.944, 5.728], [4.206, 0.935, 6.179], [5.86, 2.681, 6.113], [1.598, 2.088, 5.836], [3.238, 3.707, 6.345], [1.461, 5.281, 6.524], [-1.035, 4.694, 7.447], [-0.052, 0.835, 7.76], [4.127, 0.504, 8.471], [2.303, 2.1, 8.751], [3.786, 3.994, 8.802], [-0.197, 2.941, 8.902], [1.311, 4.856, 9.015], [-0.482, 6.468, 9.291], [3.64, 6.087, 10.049], [4.662, 2.166, 10.417], [2.19, 1.781, 11.162], [0.377, 3.403, 11.371], [1.866, 5.362, 11.564], [4.512, 4.281, 11.581], [-0.629, 6.149, 11.664], [6.075, 1.039, 12.037], [3.567, 0.717, 12.842], [2.714, 3.614, 12.969], [0.113, 3.032, 13.735], [5.163, 4.674, 14.067], [0.167, 6.237, 14.655], [2.597, 5.393, 14.723], [5.926, 0.715, 14.465], [4.18, 2.469, 14.784], [1.774, 1.916, 14.844], [2.816, 2.926, 16.98], [1.106, 0.579, 16.972], [1.047, 5.075, 16.762], [-0.567, 2.877, 16.641], [4.524, 0.672, 16.91], [4.306, 5.103, 16.751], [4.402, 2.892, 19.001], [2.801, 0.635, 19.028], [2.609, 5.1, 19.005], [1.038, 2.878, 18.985], [-0.553, 0.655, 18.988], [-0.699, 5.058, 18.981], [2.721, 2.868, 21.169], [1.149, 0.647, 21.169], [0.963, 5.089, 21.169], [-0.608, 2.868, 21.169], [4.479, 0.647, 21.169], [4.292, 5.089, 21.169], [4.385, 2.868, 23.392], [2.814, 0.647, 23.392], [2.627, 5.089, 23.392], [1.056, 2.868, 23.392], [-0.515, 0.647, 23.392], [-0.702, 5.089, 23.392]]}, "notes_on_the_results": {"warnings": ["The ceramic itself would cleave for less than the work of adhesion, at 3.25 J/m².", "By PET-MAD's energies of known phases, these two would react, by 0.11 eV an atom. This is their contact before any new phase has grown."]}, "run_times": ["search of a film's placings with PET-MAD (56 atoms): 32 s on 16 vCPUs (Intel Xeon).", "r²SCAN+rVV10 relaxation of a slab, 5 runs (24 to 56 atoms): 28 to 225 s each on 16 vCPUs (AMD EPYC, Intel Xeon)."]}